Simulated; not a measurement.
{"step": "Pt(CH2)(CH3)2(Cp)* → Pt(CH3)2(Cp)* + CH2*", "abbreviations": {"Cp": "cyclopentadienyl, C5H5"}, "face": "Pt(111)", "about": "Part of a network of reactions for the thermal atomic layer deposition of Pt on itself. The slab was cut from the crystal at rev-vdW-DF2's lattice (a = 3.954 Å), and is 6.8 Å thick, with its lowest 50% of atoms held. In rev-vdW-DF2's tests of this slab with Cl, CO and an adatom, a finer k-mesh than the energies' moved an energy of adsorption by up to 0.02 eV (1.5%), a wider cell (where the site was the same) by 0.03 eV (1.7%), and more held layers by 0.04 eV (2.7%), where the percentages are of those energies' mean size.", "method": "Plane-wave PAW DFT in our DFT code. rev-vdW-DF2 made the structures and vibrations, from starts that learned potentials proposed, and r²SCAN+rVV10, optB88-vdW and RPBE are single points on those structures. optB88-vdW is close kin to rev-vdW-DF2, so their agreement shows little, and RPBE has no dispersion, so it binds large fragments too weakly. A star marks what is adsorbed. Each fragment is alone in its cell on a clean face, where a film that grows is crowded and rough. Energies are electronic, with no zero-point energy unless they say so. The slab is Pt76, with its lowest 38 atoms held, in a cell of 1.29 nm² by 25 Å, with a dipole correction. Its k-mesh is 2×2 shifted for structures and 3×3 shifted for energies, which are extrapolated from a Gaussian smearing of 0.2 eV. Each energy had a search for lower electronic states. rev-vdW-DF2's also tested for a magnet, and the other methods have spin only where it found one. Wavenumbers are with the slab held still, so by the reduced mass the stretch of a bond to one of its atoms is too low, by up to about half where that atom is much the lighter. Reactants and products are each at their lowest found, and apart, from runs that aren't among those timed here. Atoms count as bonded within 1.22 times the sum of their covalent radii plus 0.1 Å, and hollows of different stacking aren't told apart.", "search": "The learned potential PET-MAD began 18 scans and 40 guesses with the bonds half made, and refined the lowest, which it also tried at 24 other places. Another learned potential climbed from 32 copies of the lowest tops. DFT tried 3 of the lowest paths, and a lower one may exist. Moves between sites and conformers are taken to be faster than the step. One calculator jumped between all these structures, which is the likely cause of any warning on its trajectory's energy.", "known_errors": ["Against 15 barriers of small molecules on Ru, Rh, Ir and NiAl, derived from measurements (three are those of functionals that match molecular beams, one of them RPBE), the mean absolute error was 0.41 eV (46% of the mean size) in rev-vdW-DF2, 0.50 (55%) in r²SCAN+rVV10, 0.35 (39%) in optB88-vdW and 0.16 (18%) in RPBE. On average rev-vdW-DF2 put the 7 from the gas 0.56 eV (77%) too low, the 5 splittings on the surface 0.29 eV (31%) too low and the 3 recombinations 0.28 eV (22%) too high. In rev-vdW-DF2, 29 differences between them of over 0.2 eV (0.87 on average) were 58% off, and 86% had the right sign. So rev-vdW-DF2 missed our pass mark (0.2 eV and 25%, with differences under 50% off and 85% right in sign). RPBE met it. Trends between faces are barely tested. No measured case had a halogen, a precursor or a large ligand, or was on Mo or a silicide.", "In all 26 whole reactions that were checked against tabulated enthalpies (of metal halides, carbonyls and RuO₄), all four methods put the way from the gaseous precursor to the film too far uphill, by a mean 1.6 to 1.9 eV a molecule (47% to 57% of the mean size). Their spread doesn't show this error, and how it's shared among the steps is unknown.", "A random 162 steps were searched again on PET-MAD alone, about three times as hard and from another seed. In rev-vdW-DF2 its top was over 0.1 eV lower (about 14% of a typical barrier) in 24, and that much higher in 11. Only 10 of the lower ones were converged saddles that lead to the products, and those were at most 0.5 eV lower.", "As a test of the program alone, VASP made r²SCAN+rVV10 single points on the same structures for 1099 steps of smaller fragments without spin. Its barriers differed from our DFT code's by a mean 0.004 eV (0.6% of their mean size), and by at most 0.03."], "outcome": "The top is a saddle that was converged on DFT's forces, with a negative curvature along its mode. DFT relaxations from its two sides gave the structures before and after it. Those could stop at 0.05 eV/Å, so either may be a shelf and no true minimum.", "top_above_the_reactants_eV": {"rev-vdW-DF2": 0.25, "r²SCAN+rVV10": 0.23, "optB88-vdW": 0.3, "RPBE": 0.33, "range": "0.10 eV, 36% of their mean size (0.07 eV without RPBE)"}, "reaction_energy_eV": {"rev-vdW-DF2": -0.49, "r²SCAN+rVV10": -0.6, "optB88-vdW": -0.47, "RPBE": -0.56, "range": "0.13 eV, 25% of their mean size (0.13 eV without RPBE)", "signs": "agree"}, "rates": {"about": "By transition-state theory, at kT/h over the highest in free energy of the top and the two sides, with no tunnelling, diffusion or count of equivalent paths. Where two fragments meet, a constant is per site, and is to be multiplied by both coverages. The adsorbate's atoms vibrate harmonically on a rigid slab, with imaginary modes and those under 50 cm⁻¹ raised to that, which understates the entropy of what is loosely bound.", "°C": [200, 300, 400], "forward": {"rev-vdW-DF2_zero_point_change_to_the_top_eV": -0.06, "rev-vdW-DF2_prefactor_over_the_top_at_300_°C_per_s": "5.3e+12", "log10_rate_constant_per_s": {"rev-vdW-DF2": [10.7, 11.1, 11.4], "r²SCAN+rVV10": [10.9, 11.3, 11.5], "optB88-vdW": [10.1, 10.6, 11.0], "RPBE": [9.8, 10.4, 10.8], "range": [1.1, 0.9, 0.7], "range_without_RPBE": [0.8, 0.7, 0.5]}}, "backward": {"rev-vdW-DF2_zero_point_change_to_the_top_eV": -0.03, "rev-vdW-DF2_prefactor_over_the_top_at_300_°C_per_s": "5.0e+12", "log10_rate_constant_per_s": {"rev-vdW-DF2": [5.2, 6.5, 7.4], "r²SCAN+rVV10": [4.2, 5.7, 6.8], "optB88-vdW": [4.8, 6.2, 7.2], "RPBE": [3.5, 5.2, 6.3], "range": [1.7, 1.3, 1.1], "range_without_RPBE": [1.0, 0.8, 0.6]}}}, "in_rev-vdW-DF2": {"apart": {"Pt(CH2)(CH3)2(Cp)*": "Pt to 3 Pt; C to 1 Pt (×5)", "Pt(CH3)2(Cp)*": "Pt to 3 Pt; C to 1 Pt (×4)", "CH2*": "C to 2 Pt"}, "along_the_path": {"before": {"eV_against_the_top_on_the_structures_mesh": -0.25, "parting_Pt1–C2_Å": 2.08, "bonded": "Pt to 3 Pt; C to 1 Pt (×5)"}, "top": {"eV_against_the_top_on_the_structures_mesh": 0.0, "parting_Pt1–C2_Å": 2.27, "bonded": "Pt to 3 Pt; C to 2 Pt; C to 1 Pt (×4)"}, "after": {"eV_against_the_top_on_the_structures_mesh": -0.49, "parting_Pt1–C2_Å": 3.29, "bonded": "Pt to 3 Pt; C to 2 Pt; C to 1 Pt (×4)"}}, "at_the_top": {"bonds_to_the_slab_Å": {"Pt1–Pt(s)": [2.62, 2.74, 2.84], "C2–Pt(s)": [2.05, 2.38], "C13–Pt(s)": [2.1], "C15–Pt(s)": [2.13], "C17–Pt(s)": [2.18], "C19–Pt(s)": [2.24]}, "own_bonds_Å": {"Pt1–C2": 2.27, "Pt1–C5": 2.08, "Pt1–C9": 2.1, "C13–C15": 1.51, "C15–C17": 1.48, "C17–C19": 1.43, "Pt1–C21": 2.17, "C13–C21": 1.52, "C19–C21": 1.5}, "bader_charge_e": 0.15, "bader_charges_e": {"Pt1": 0.38, "C2": -0.28, "C5": -0.07, "C9": -0.09, "C13": -0.04, "C15": -0.05, "C17": -0.06, "C19": -0.05, "C21": -0.05}, "work_function_eV": {"clean": 5.95, "with_it": 4.73}, "d_band_centre_of_the_bonded_atoms_when_clean_eV": -2.18, "largest_move_of_a_slab_atom_Å": 0.22, "wavenumbers_cm-1": "239i 57 71 82 90 99 111 150 171 188 196 233 250 259 317 403 438 483 503 523 590 626 637 694 727 748 778 792 827 829 833 837 850 881 907 924 962 967 996 1030 1047 1165 1187 1209 1214 1217 1279 1305 1330 1393 1402 1408 1416 2822 2884 2923 2930 2986 2996 3021 3025 3028 3037 3041 3070 3091", "structure_Å": "Pt1 0.00 0.00 2.13; C2 0.09 -2.24 1.81; H3 -0.99 -2.37 2.05; H4 0.71 -2.84 2.49; C5 1.46 -0.06 3.60; H6 2.31 0.50 3.18; H7 1.10 0.40 4.53; H8 1.75 -1.10 3.78; C9 -1.36 -0.44 3.66; H10 -1.42 0.38 4.38; H11 -1.07 -1.36 4.18; H12 -2.33 -0.58 3.15; C13 -1.70 2.63 2.14; H14 -2.61 2.25 2.62; C15 -1.56 4.14 2.10; H16 -2.23 4.74 2.74; C17 -0.10 4.40 2.19; H18 0.31 5.37 2.47; C19 0.61 3.16 2.32; H20 1.64 3.11 2.66; C21 -0.38 2.07 2.64; H22 -0.39 1.99 3.75; Pt(s) -1.53 -0.55 -0.08; Pt(s) 1.13 -1.69 0.15; Pt(s) 0.87 1.11 -0.09; Pt(s) -1.07 -3.40 0.08; Pt(s) -1.83 2.15 0.10; Pt(s) -2.07 4.90 0.17; Pt(s) 0.59 3.86 0.19"}}, "doubts": ["Some of these results are doubtful; see the notes after them."], "notes_on_the_results": {"doubts": ["Pt(CH2)(CH3)2(Cp)* has a ring that lies on the slab, and holds its Pt by only one carbon, so it's well on the way to splitting.", "Pt(CH3)2(Cp)* has a ring that lies on the slab, and holds its Pt by only one carbon, so it's well on the way to splitting."]}, "run_times": ["a search for a fragment's poses with the learned potential PET-MAD (98 atoms): 1,023 s on 16 vCPUs (Intel Xeon).", "a search for a step's saddles with the learned potential PET-MAD (98 atoms): 1,197 s on 16 vCPUs (Intel Xeon).", "rev-vdW-DF2 search for a saddle and its ends in our DFT code, with the learned potential PET-MAD choosing the steps (98 atoms): 1,665 s on 16 vCPUs (AMD EPYC).", "rev-vdW-DF2 relaxation of a slab in our DFT code (76 atoms): 85 s on 16 vCPUs (Intel Xeon).", "rev-vdW-DF2 single point on a slab in our DFT code, with a search for lower electronic states, 3 runs (76 to 98 atoms): 26 to 482 s each on 16 vCPUs (AMD EPYC).", "r²SCAN+rVV10 single point on a slab in our DFT code, with a search for lower electronic states, 2 runs (76 to 98 atoms): 201 to 947 s each on 16 vCPUs (AMD EPYC, Intel Xeon).", "optB88-vdW single point on a slab in our DFT code, with a search for lower electronic states, 2 runs (76 to 98 atoms): 82 to 106 s each on 16 vCPUs (AMD EPYC).", "RPBE single point on a slab in our DFT code, with a search for lower electronic states, 2 runs (76 to 98 atoms): 88 to 113 s each on 16 vCPUs (Intel Xeon).", "searches for saddles and their ends with a learned potential, and not DFT (98 atoms): 15 s on one shared H100.", "rev-vdW-DF2 force constants of an adsorbate by finite differences in our DFT code, 4 runs (98 atoms): 698 to 1,054 s each on 16 vCPUs (AMD EPYC, Intel Xeon)."]}